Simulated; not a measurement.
{"series": "A free film of rutile (P4₂/mnm) GeO2 with (110) faces, 4 layers of cations thick, in a 2×1 cell, at its crystal's own lattice, with n × (NH3 taken up) on each face of the cell", "what_changes": "the number n", "about": "These values are gathered from the members' own records, and the series may have further members that aren't given here. A pair of members is compared in the methods that have both. The methods disagree on it if two put it in opposite orders, each by more than any stated margin, and it's otherwise too close to tell if one is within that margin. Signs are counted likewise. A percentage is null where the mean size is within the margin. Agreement between methods doesn't show that they're right.", "quantities": [{"quantity": "the mean surface energy of its two faces, against free NH3 at 0 K, in J/m²", "methods_and_checks": ["Single points, in VASP unless another code is named, on r²SCAN+rVV10 structures that the learned potential PET-MAD searched, at 0 K with static nuclei. One-shot HSE06 is HSE06's energy and levels on r²SCAN+rVV10's orbitals, without self-consistency. r²SCAN+rVV10's adsorption energies of water, with no vibrations, against 10 heats measured on oxides' powders: 39% off on average (our mark is 25%), and 10 are too large in size; the changes between them are 59% off (mark 50%), and 26 of 33 go the right way. This missed our marks. r²SCAN+rVV10's adsorption energies of water and ammonia, with no vibrations, against 6 from thermal desorption off single faces of TiO2 and MgO: 24% off on average (our mark is 25%), and 5 are too large in size; the changes between them are 40% off (mark 50%), and 6 of 6 go the right way. This met our marks. r²SCAN+rVV10's surface energies with water, against 7 measured on powders: 62% off on average (our mark is 25%), and 0 are too large in size; the changes between them are 92% off (mark 50%), and 13 of 17 go the right way. This missed our marks. A search with twice the effort, from another seed, found a lower form, by over 0.02 J/m², in 3 of 34 films with an ending or moved ions that keep their phase. The largest gain was 0.09 J/m², or 8% of their mean surface energy. The records give the forms so found, but a film with no such start may have missed as much."], "members": [{"member": "n = 1", "r²SCAN+rVV10": 0.636, "r²SCAN": 0.458, "PBEsol": 0.32, "LDA": 0.408, "one-shot HSE06": 0.397}, {"member": "n = 2", "r²SCAN+rVV10": -0.008, "r²SCAN": -0.073, "PBEsol": -0.215, "LDA": -0.403, "one-shot HSE06": -0.076}], "agreement": {"margin": 0.02, "all methods": {"on_each_member's_sign": {"agree": 1, "disagree": 0, "too_close_to_tell": 1}, "on_each_pair's_order": {"agree": 1, "disagree": 0}}, "r²SCAN against r²SCAN+rVV10": {"on_each_member's_sign": {"agree": 1, "disagree": 0, "too_close_to_tell": 1}, "on_each_pair's_order": {"agree": 1, "disagree": 0}, "mean_difference": -0.121, "mean_absolute_difference_as_percent_of_the_mean_size": 37.7, "mean_absolute_difference_in_changes_between_members_as_percent_of_their_mean_size": 17.5}, "PBEsol against r²SCAN+rVV10": {"on_each_member's_sign": {"agree": 1, "disagree": 0, "too_close_to_tell": 1}, "on_each_pair's_order": {"agree": 1, "disagree": 0}, "mean_difference": -0.262, "mean_absolute_difference_as_percent_of_the_mean_size": 81.2, "mean_absolute_difference_in_changes_between_members_as_percent_of_their_mean_size": 16.9}, "LDA against r²SCAN+rVV10": {"on_each_member's_sign": {"agree": 1, "disagree": 0, "too_close_to_tell": 1}, "on_each_pair's_order": {"agree": 1, "disagree": 0}, "mean_difference": -0.311, "mean_absolute_difference_as_percent_of_the_mean_size": 96.7, "mean_absolute_difference_in_changes_between_members_as_percent_of_their_mean_size": 25.9}, "one-shot HSE06 against r²SCAN+rVV10": {"on_each_member's_sign": {"agree": 1, "disagree": 0, "too_close_to_tell": 1}, "on_each_pair's_order": {"agree": 1, "disagree": 0}, "mean_difference": -0.153, "mean_absolute_difference_as_percent_of_the_mean_size": 47.7, "mean_absolute_difference_in_changes_between_members_as_percent_of_their_mean_size": 26.6}}}, {"quantity": "the film's energy over the compound's usual crystal, against free NH3 at 0 K, in meV per cation", "methods_and_checks": ["Single points, in VASP unless another code is named, on r²SCAN+rVV10 structures that the learned potential PET-MAD searched, at 0 K with static nuclei. One-shot HSE06 is HSE06's energy and levels on r²SCAN+rVV10's orbitals, without self-consistency. r²SCAN+rVV10's adsorption energies of water, with no vibrations, against 10 heats measured on oxides' powders: 39% off on average (our mark is 25%), and 10 are too large in size; the changes between them are 59% off (mark 50%), and 26 of 33 go the right way. This missed our marks. r²SCAN+rVV10's adsorption energies of water and ammonia, with no vibrations, against 6 from thermal desorption off single faces of TiO2 and MgO: 24% off on average (our mark is 25%), and 5 are too large in size; the changes between them are 40% off (mark 50%), and 6 of 6 go the right way. This met our marks. r²SCAN+rVV10's surface energies with water, against 7 measured on powders: 62% off on average (our mark is 25%), and 0 are too large in size; the changes between them are 92% off (mark 50%), and 13 of 17 go the right way. This missed our marks. A search with twice the effort, from another seed, found a lower form, by over 0.02 J/m², in 3 of 34 films with an ending or moved ions that keep their phase. The largest gain was 0.09 J/m², or 8% of their mean surface energy. The records give the forms so found, but a film with no such start may have missed as much."], "members": [{"member": "n = 1", "r²SCAN+rVV10": 177.6, "r²SCAN": 128.0, "PBEsol": 89.3, "LDA": 114.0, "one-shot HSE06": 110.9}, {"member": "n = 2", "r²SCAN+rVV10": -2.3, "r²SCAN": -20.5, "PBEsol": -60.0, "LDA": -112.5, "one-shot HSE06": -21.2}], "agreement": {"margin": 3.0, "all methods": {"on_each_member's_sign": {"agree": 1, "disagree": 0, "too_close_to_tell": 1}, "on_each_pair's_order": {"agree": 1, "disagree": 0}}, "r²SCAN against r²SCAN+rVV10": {"on_each_member's_sign": {"agree": 1, "disagree": 0, "too_close_to_tell": 1}, "on_each_pair's_order": {"agree": 1, "disagree": 0}, "mean_difference": -33.9, "mean_absolute_difference_as_percent_of_the_mean_size": 37.7, "mean_absolute_difference_in_changes_between_members_as_percent_of_their_mean_size": 17.5}, "PBEsol against r²SCAN+rVV10": {"on_each_member's_sign": {"agree": 1, "disagree": 0, "too_close_to_tell": 1}, "on_each_pair's_order": {"agree": 1, "disagree": 0}, "mean_difference": -73.0, "mean_absolute_difference_as_percent_of_the_mean_size": 81.2, "mean_absolute_difference_in_changes_between_members_as_percent_of_their_mean_size": 17.0}, "LDA against r²SCAN+rVV10": {"on_each_member's_sign": {"agree": 1, "disagree": 0, "too_close_to_tell": 1}, "on_each_pair's_order": {"agree": 1, "disagree": 0}, "mean_difference": -86.9, "mean_absolute_difference_as_percent_of_the_mean_size": 96.6, "mean_absolute_difference_in_changes_between_members_as_percent_of_their_mean_size": 25.9}, "one-shot HSE06 against r²SCAN+rVV10": {"on_each_member's_sign": {"agree": 1, "disagree": 0, "too_close_to_tell": 1}, "on_each_pair's_order": {"agree": 1, "disagree": 0}, "mean_difference": -42.8, "mean_absolute_difference_as_percent_of_the_mean_size": 47.6, "mean_absolute_difference_in_changes_between_members_as_percent_of_their_mean_size": 26.6}}}, {"quantity": "the film's gap, in eV", "methods_and_checks": ["Single points, in VASP unless another code is named, on r²SCAN+rVV10 structures that the learned potential PET-MAD searched, at 0 K with static nuclei. One-shot HSE06 is HSE06's energy and levels on r²SCAN+rVV10's orbitals, without self-consistency. The crystals' ionisation energies in HSE06, one-shot or self-consistent, against 9 from photoemission on oxides and GaN: 7% off on average (our mark is 10%), and 3 are too large in size; the changes between them are 71% off (mark 50%), and 24 of 27 go the right way. This missed our marks. A search with twice the effort, from another seed, found a lower form, by over 0.02 J/m², in 3 of 34 films with an ending or moved ions that keep their phase. The largest gain was 0.09 J/m², or 8% of their mean surface energy. The records give the forms so found, but a film with no such start may have missed as much. With hydrogen on the faces, the levels depend on which of several nearly tied arrangements is lowest. In 33 of our first 94 watered films with several forms, those within 0.1 eV of each other differed by over 0.5 eV in the vacuum's step, and by up to 1.9 eV, or 30% of an ionisation energy. One-shot gaps are wider than self-consistent ones by 10% in TiO2, 32% in CeO2, and within 5% of them in our other compounds that had both."], "members": [{"member": "n = 1", "r²SCAN+rVV10": 2.56, "one-shot HSE06": 3.77}, {"member": "n = 2", "r²SCAN+rVV10": 3.08, "one-shot HSE06": 4.3}], "agreement": {"margin": 0.05, "one-shot HSE06 against r²SCAN+rVV10": {"on_each_member's_sign": {"agree": 2, "disagree": 0}, "on_each_pair's_order": {"agree": 1, "disagree": 0}, "mean_difference": 1.21, "mean_absolute_difference_as_percent_of_the_mean_size": 43.1, "mean_absolute_difference_in_changes_between_members_as_percent_of_their_mean_size": 1.9}}}, {"quantity": "the crystal's ionisation energy through the film's faces, as their mean, in eV", "methods_and_checks": ["Single points, in VASP unless another code is named, on r²SCAN+rVV10 structures that the learned potential PET-MAD searched, at 0 K with static nuclei. One-shot HSE06 is HSE06's energy and levels on r²SCAN+rVV10's orbitals, without self-consistency. The crystals' ionisation energies in HSE06, one-shot or self-consistent, against 9 from photoemission on oxides and GaN: 7% off on average (our mark is 10%), and 3 are too large in size; the changes between them are 71% off (mark 50%), and 24 of 27 go the right way. This missed our marks. A search with twice the effort, from another seed, found a lower form, by over 0.02 J/m², in 3 of 34 films with an ending or moved ions that keep their phase. The largest gain was 0.09 J/m², or 8% of their mean surface energy. The records give the forms so found, but a film with no such start may have missed as much. With hydrogen on the faces, the levels depend on which of several nearly tied arrangements is lowest. In 33 of our first 94 watered films with several forms, those within 0.1 eV of each other differed by over 0.5 eV in the vacuum's step, and by up to 1.9 eV, or 30% of an ionisation energy. One-shot gaps are wider than self-consistent ones by 10% in TiO2, 32% in CeO2, and within 5% of them in our other compounds that had both."], "members": [{"member": "n = 1", "r²SCAN+rVV10": 5.88, "one-shot HSE06": 6.77}, {"member": "n = 2", "r²SCAN+rVV10": 5.86, "one-shot HSE06": 6.77}], "agreement": {"margin": 0.05, "one-shot HSE06 against r²SCAN+rVV10": {"on_each_member's_sign": {"agree": 2, "disagree": 0}, "on_each_pair's_order": {"agree": 0, "disagree": 0, "too_close_to_tell": 1}, "mean_difference": 0.9, "mean_absolute_difference_as_percent_of_the_mean_size": 15.3, "mean_absolute_difference_in_changes_between_members_as_percent_of_their_mean_size": null}}}, {"quantity": "the energy of the change from the bare film, against free NH3 at 0 K, in eV for each (NH3 taken up)", "methods_and_checks": ["Single points, in VASP unless another code is named, on r²SCAN+rVV10 structures that the learned potential PET-MAD searched, at 0 K with static nuclei. One-shot HSE06 is HSE06's energy and levels on r²SCAN+rVV10's orbitals, without self-consistency. r²SCAN+rVV10's adsorption energies of water, with no vibrations, against 10 heats measured on oxides' powders: 39% off on average (our mark is 25%), and 10 are too large in size; the changes between them are 59% off (mark 50%), and 26 of 33 go the right way. This missed our marks. r²SCAN+rVV10's adsorption energies of water and ammonia, with no vibrations, against 6 from thermal desorption off single faces of TiO2 and MgO: 24% off on average (our mark is 25%), and 5 are too large in size; the changes between them are 40% off (mark 50%), and 6 of 6 go the right way. This met our marks. r²SCAN+rVV10's surface energies with water, against 7 measured on powders: 62% off on average (our mark is 25%), and 0 are too large in size; the changes between them are 92% off (mark 50%), and 13 of 17 go the right way. This missed our marks. A search with twice the effort, from another seed, found a lower form, by over 0.02 J/m², in 3 of 34 films with an ending or moved ions that keep their phase. The largest gain was 0.09 J/m², or 8% of their mean surface energy. The records give the forms so found, but a film with no such start may have missed as much."], "members": [{"member": "n = 1", "r²SCAN+rVV10": -1.759, "r²SCAN": -1.562, "PBEsol": -1.518, "LDA": -1.941, "one-shot HSE06": -1.408}, {"member": "n = 2", "r²SCAN+rVV10": -1.599, "r²SCAN": -1.375, "PBEsol": -1.356, "LDA": -1.876, "one-shot HSE06": -1.232}], "agreement": {"margin": 0.03, "all methods": {"on_each_member's_sign": {"agree": 2, "disagree": 0}, "on_each_pair's_order": {"agree": 1, "disagree": 0}}, "r²SCAN against r²SCAN+rVV10": {"on_each_member's_sign": {"agree": 2, "disagree": 0}, "on_each_pair's_order": {"agree": 1, "disagree": 0}, "mean_difference": 0.21, "mean_absolute_difference_as_percent_of_the_mean_size": 12.5, "mean_absolute_difference_in_changes_between_members_as_percent_of_their_mean_size": 16.9}, "PBEsol against r²SCAN+rVV10": {"on_each_member's_sign": {"agree": 2, "disagree": 0}, "on_each_pair's_order": {"agree": 1, "disagree": 0}, "mean_difference": 0.242, "mean_absolute_difference_as_percent_of_the_mean_size": 14.4, "mean_absolute_difference_in_changes_between_members_as_percent_of_their_mean_size": 1.3}, "LDA against r²SCAN+rVV10": {"on_each_member's_sign": {"agree": 2, "disagree": 0}, "on_each_pair's_order": {"agree": 1, "disagree": 0}, "mean_difference": -0.23, "mean_absolute_difference_as_percent_of_the_mean_size": 13.7, "mean_absolute_difference_in_changes_between_members_as_percent_of_their_mean_size": 59.4}, "one-shot HSE06 against r²SCAN+rVV10": {"on_each_member's_sign": {"agree": 2, "disagree": 0}, "on_each_pair's_order": {"agree": 1, "disagree": 0}, "mean_difference": 0.359, "mean_absolute_difference_as_percent_of_the_mean_size": 21.4, "mean_absolute_difference_in_changes_between_members_as_percent_of_their_mean_size": 10.0}}}, {"quantity": "the mean surface stress, in N/m", "methods_and_checks": ["Single points, in VASP unless another code is named, on r²SCAN+rVV10 structures that the learned potential PET-MAD searched, at 0 K with static nuclei. One-shot HSE06 is HSE06's energy and levels on r²SCAN+rVV10's orbitals, without self-consistency. It hasn't been checked against measurements. A search with twice the effort, from another seed, found a lower form, by over 0.02 J/m², in 3 of 34 films with an ending or moved ions that keep their phase. The largest gain was 0.09 J/m², or 8% of their mean surface energy. The records give the forms so found, but a film with no such start may have missed as much."], "members": [{"member": "n = 1", "r²SCAN+rVV10": 0.94}, {"member": "n = 2", "r²SCAN+rVV10": -1.44}]}]}